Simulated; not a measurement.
{"formula": "C16H13Cl2P", "space_group": "P-1", "property": "refractive index and optical absorption", "method": {"name": "r²SCAN+rVV10 by independent particles, moved to HSE06's gap, without excitons, local fields, phonons or spin–orbit coupling", "program": "dft", "known_error": "In our tests on three crystals of molecules or rare-gas atoms the refractive index was 6 to 9% too high, partly because their relaxed cells are denser than the measured ones."}, "notes": ["Local fields, which are strong in a molecule or a molecular ion, would lower the index most along its bonds, and can halve the birefringence.", "The onsets rest on HSE06's gap, which is too narrow in such crystals, and leave out excitons, which lower a real edge and so take back much of that error, or reverse it. In our two tests, that gap lay 0.3 and 0.4 eV above the measured edge of absorption.", "Coordinates of k are in the reciprocal axes of the conventional cell.", "The remaining notes are on the crystal's structure and ground state.", "In a crystal of molecules, the gap in r²SCAN+rVV10 was typically 35 to 45% narrower than by G₀W₀ in our tests."], "values": {"refractive_index_at_long_wavelengths": 1.92, "electronic_permittivity": 3.76, "refractive_index_at_589_nm": 2.04, "refractive_index_at_589_nm_by_polarisation": {"at 22° from a": 1.67, "at 37° from b": 1.92, "at 49° from c": 2.55}, "birefringence_at_long_wavelengths": 0.631, "birefringence_at_589_nm": 0.877, "abbe_number": 8.0, "onset_of_direct_absorption_at_1_per_μm_eV": 3.05, "onset_above_band_gap_eV": 0.27, "onset_of_direct_absorption_at_10_per_μm_eV": 3.35, "direct_absorption_at_589_nm_per_μm": 0, "efficiency_of_an_ideal_solar_cell_0.5_μm_thick_by_direct_absorption_percent": 4.3}, "structure": {"cell": {"a": 7.333, "b": 8.148, "c": 11.912, "alpha": 83.66, "beta": 84.9, "gamma": 85.86}, "sites": [["C", "2i", -0.0212, 0.3826, 0.1907], ["C", "2i", -0.0015, 0.0416, 0.1851], ["C", "2i", 0.0829, 0.8899, 0.7179], ["C", "2i", 0.0928, 0.7175, 0.7165], ["C", "2i", 0.0601, 0.3134, 0.0952], ["C", "2i", 0.0694, 0.1427, 0.0926], ["C", "2i", 0.1533, -0.0043, 0.6246], ["C", "2i", 0.2109, 0.0924, 0.547], ["C", "2i", 0.2514, 0.3771, 0.4657], ["C", "2i", 0.2768, 0.2065, 0.4575], ["C", "2i", 0.2803, 0.6723, 0.3978], ["C", "2i", 0.3157, 0.4928, 0.3794], ["C", "2i", 0.3652, 0.1517, 0.3581], ["C", "2i", 0.4082, 0.4349, 0.2806], ["C", "2i", 0.4288, 0.263, 0.2691], ["C", "2i", 0.4878, 0.804, 0.8377], ["H", "2i", -0.0272, 0.5154, 0.1931], ["H", "2i", 0.0049, 0.9086, 0.1841], ["H", "2i", 0.1574, 0.664, 0.6425], ["H", "2i", 0.118, 0.3925, 0.0235], ["H", "2i", 0.1338, 0.088, 0.0188], ["H", "2i", 0.1795, 0.4194, 0.5419], ["H", "2i", 0.1522, 0.69, 0.4504], ["H", "2i", 0.27, 0.7528, 0.3193], ["H", "2i", 0.3466, 0.7709, 0.8591], ["H", "2i", 0.3824, 0.0203, 0.35], ["H", "2i", 0.3901, 0.7144, 0.442], ["H", "2i", 0.435, 0.2436, 0.0901], ["H", "2i", 0.4893, 0.9385, 0.829], ["P", "2i", 0.4894, 0.4403, 0.8417], ["Cl", "2i", 0.284, 0.7093, 0.105], ["Cl", "2i", 0.3535, 0.2707, 0.7659]], "relaxed_in": "r²SCAN+rVV10", "starting_structure": "a measured one from the Crystallography Open Database"}, "ground_state": {"method": "r²SCAN+rVV10", "program": "dft", "energy_above_hull_meV_per_atom": 199, "magnetic_order": "none"}, "notes_on_the_results": {"notes": ["Every transition is moved up by 0.60 eV, which makes the least direct gap 2.78 eV, as in HSE06. That is also its band gap.", "The transition across r²SCAN+rVV10's least direct gap, at the zone-boundary point k = (0.5, 0.5, 0.5), is forbidden or nearly so: its Kane energy 2|p|²/m is under 0.01 eV. The first transition at that point whose mean Kane energy is 1 eV or more lies 0.60 eV higher.", "Some polarisation reaches 1 per μm at 2.93 eV, and at 3.76 eV all of them do, a spread of 0.83 eV. The first polarisation lies at 50° from c and the last at 49° from b, 87° apart.", "Up to 10 eV, the mean ε₂, smoothed by 0.1 eV, has peaks of 10 at 3.4 eV, 1.6 at 4.3 eV, 2.7 at 5.8 eV and 3.2 at 7.9 eV.", "The mean indices, the absorption, its onsets and the efficiency are from n and k averaged over the three principal polarisations, whose permittivities are the eigenvalues of the complex tensor. The electronic permittivity is the mean of those eigenvalues in the static limit, and so needn't be the mean index squared.", "Sunlight (AM1.5G) offers 3.3 mA/cm² above the band gap of 2.78 eV, of which a film 500 nm thick on a mirror, with no reflection at its front, absorbs 1.9. With only the radiative loss of a perfect absorber with that gap, a film's efficiency would be 4.3%.", "The remaining notes are on the crystal's structure and ground state.", "Its volume ends 8% smaller than in the measured structure from which it began. The calculation leaves out thermal and zero-point expansion."]}, "run_times": {"this_property": ["HSE06 single point with band energies (64 atoms, 18 k-points, bands at 6 k-points): 73 s on 32 vCPUs (Intel Xeon).", "r²SCAN+rVV10 single point with independent-particle optics (64 atoms, 24 k-points, 260 bands, k·p interpolation between the k-points): 2.8 min on 16 vCPUs (Intel Xeon).", "r²SCAN+rVV10 single point with independent-particle optics (64 atoms, 24 k-points, 1 k-point for the optics, 85 empty bands): 60 s on 16 vCPUs (Intel Xeon).", "Together these used 99 vCPU-minutes."]}}